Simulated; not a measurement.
{"formula": "LiTlPbO4", "space_group": "Imma", "property": "relaxed structure and formation energy", "method": {"name": "r²SCAN", "program": "dft", "known_error": "On oxides and halides in our tests, it missed measured formation enthalpies by 0.07 eV per atom and volumes by 1% on average. Its competing phases and elements may have used any of our builds. Put on one zero, their energies agreed within 0.13 meV per atom in nine of ten, but about one magnetic run in fifty ended in another state."}, "notes": ["A learned potential took the relaxation's first steps, and DFT finished it. No distortion of lower symmetry was looked for, except any that an order of spins or orbitals brings, so the crystal may be unstable against one.", "The values with spin–orbit coupling rest on a further run, with no atom moved. All the others leave it out. In our tests on four compounds of Pb, formation energies lay 0.12 eV per atom below measured enthalpies on average without the coupling, and 0.03 below with it.", "The hull is built from a list of measured and predicted phases of these elements, in the same method. Most of those were relaxed by a learned potential and then loosely by DFT, which in a few left the potential's cell as it was.", "Without spin–orbit coupling, which lowers free atoms of Tl, Pb, Bi and Po, the cohesive energy is too high.", "A label such as O1 counts that element's sites, in the structure's order.", "The formation energy is relative to bcc Li, hcp Tl, fcc Pb and O₂ molecules.", "Our list of phases has no other structure of this formula, so none was compared.", "The gap in r²SCAN is typically 20 to 30% too narrow, by our tests."], "values": {"formation_energy_eV_per_atom": -1.141, "energy_above_hull_meV_per_atom": 24, "cohesive_energy_eV_per_atom": 3.69, "band_gap_eV": 1.1, "gap_is_direct": true, "least_direct_gap_eV": 1.1, "density_g_per_cm3": 7.98, "volume_Å3_per_atom": 14.34, "magnetic_order": "none", "formation_energy_with_spin_orbit_eV_per_atom": -1.093, "band_gap_with_spin_orbit_eV": 1.1, "least_direct_gap_with_spin_orbit_eV": 1.1, "dimensions_of_bonding": 3, "is_polar": false, "nearest_neighbours_Å": {"Li–O": 2.09, "Pb–O": 2.18, "Tl–O": 2.27}, "neighbours": {"Li": "4 O (2 at 2.09 and 2 at 2.23 Å) [LiO₄ tetrahedron]", "Tl": "6 O (4 at 2.27 and 2 at 2.31 Å) [TlO₆ octahedron, angles 83 to 97°]", "Pb": "6 O (2 at 2.18 and 4 at 2.21 Å) [PbO₆ octahedron, angles 85 to 95°]", "O1": "2 Pb at 2.21 Å, 1 Li at 2.23 Å and 1 Tl at 2.31 Å", "O2": "1 Li at 2.09 Å, 1 Pb at 2.18 Å and 2 Tl at 2.27 Å"}, "shortest_distances_of_other_pairs_Å": {"Pb–Pb": 3.27, "Tl–Pb": 3.29, "Tl–Tl": 3.29, "Li–Pb": 3.75, "Li–Tl": 3.81, "Li–Li": 3.9}, "lowest_mixture_of_other_formulas": [{"formula": "Li2PbO3", "space_group": "C2/c", "share_of_atoms": 0.429, "formation_energy_eV_per_atom": -1.583, "structure_is_from": "the Materials Project"}, {"formula": "Tl2O3", "space_group": "Ia-3", "share_of_atoms": 0.357, "formation_energy_eV_per_atom": -0.783, "structure_is_from": "the Materials Project"}, {"formula": "PbO2", "space_group": "P4_2/mnm", "share_of_atoms": 0.214, "formation_energy_eV_per_atom": -0.964, "structure_is_from": "the Materials Project"}], "energy_above_that_mixture_meV_per_atom": 24}, "structure": {"cell": {"a": 6.543, "b": 6.583, "c": 9.321}, "sites": [["Li", "4e", 0, 0.25, 0.6122], ["Tl", "4a", 0, 0, 0], ["Pb", "4c", 0.25, 0.25, 0.25], ["O", "8h", 0, 0.0235, 0.2471], ["O", "8i", 0.2378, 0.25, 0.0164]], "relaxed_in": "r²SCAN", "before_relaxation": {"source": "a calculated one from the Alexandria database", "space_group": "Imma", "cell": {"a": 6.631, "b": 6.662, "c": 9.46}, "sites": [["Li", "4e", 0, 0.25, 0.6132], ["Tl", "4a", 0, 0, 0], ["Pb", "4c", 0.25, 0.25, 0.25], ["O", "8h", 0, 0.0225, 0.2474], ["O", "8i", 0.2379, 0.25, 0.016]]}}, "notes_on_the_results": {"notes": ["Through its 4 O, Li shares corners with 6 Tl and 6 Pb. Through its 6 O, Tl shares edges with 2 Tl and 4 Pb, and corners with 6 Li. Through its 6 O, Pb shares edges with 4 Tl and 2 Pb, and corners with 6 Li.", "The relaxed crystal is itself among the listed phases, one from Alexandria.", "No moments survive from a start with parallel spins.", "The band gap is direct, at Γ."]}, "run_times": {"relaxation_and_ground_state": ["The learned potential PET-MAD, first guess at the structure, which DFT may not use (14 atoms): 11 s on 4 vCPUs (Intel Xeon).", "r²SCAN single point, 2 runs (14 atoms): 12 s (48 k-points, spin-polarised) and 15 s (192 k-points) on 4 vCPUs.", "r²SCAN relaxation (14 atoms, 48 k-points, 5 steps): 9 s on 4 vCPUs (Intel Xeon 6975P-C).", "r²SCAN single point with band energies (14 atoms, 48 k-points, bands at 76 k-points): 7 s on 16 vCPUs (AMD EPYC).", "r²SCAN single point with band energies (14 atoms, 48 k-points, bands at 4 k-points): 6 s on 4 vCPUs (AMD EPYC).", "r²SCAN single point (14 atoms, 3×3×3 k-mesh): 5 s on 4 vCPUs (AMD EPYC).", "r²SCAN+SOC single point with band energies (14 atoms, 3×3×3 k-mesh, bands at 9 k-points): 5 s on 16 vCPUs (AMD EPYC).", "Together these used 7.1 vCPU-minutes."]}}